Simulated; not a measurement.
{"formula": "MgO", "space_group": "Fm-3m", "property": "infrared spectrum", "method": {"name": "r²SCAN, from the harmonic vibrations at Γ and the Born charges", "program": "dft", "known_error": "In our tests of r²SCAN on 200 measured infrared and Raman lines of 41 crystals, half of the frequencies were within 1.6% and nine in ten within 7%, soft ones worst, but no intensity was compared with a measurement."}, "notes": ["By symmetry, the optical modes are T1u, seen in infrared spectra alone.", "The lines are at their harmonic, transverse frequencies. Stability away from Γ wasn't calculated. Intensities are areas, averaged over directions and for a mole of the formula as it's written. A relative one has the largest as 100. Only the main shares of the kinetic energy are given.", "The remaining notes are on the crystal's structure and ground state.", "The gap in r²SCAN is typically 20 to 30% too narrow, by our tests."], "caution": "The crystal's structure or ground state is in some doubt; see the notes after the results.", "structure": {"cell": {"a": 4.204}, "sites": [["Mg", "4a", 0, 0, 0], ["O", "4b", 0.5, 0.5, 0.5]], "relaxed_in": "r²SCAN", "starting_structure": "a measured one from the Crystallography Open Database"}, "values": {"infrared_active_lines": 1, "strongest_line_cm-1": 399, "its_intensity_km_per_mol": 1187, "total_intensity_km_per_mol": 1187, "highest_polar_longitudinal_frequency_cm-1": 719, "lines": [{"frequency_cm-1": 399, "symmetry": "T1u", "relative_intensity": 100, "raman_active": false, "kinetic_energy": "O 60%, Mg 40%"}]}, "measured": ["The measured highest infrared-active phonon that isn't an LO mode is 396 cm⁻¹, at 295 K, by infrared reflectance, on a single crystal (Sun et al., arXiv:0704.2267, 2007).", "A measured frequency includes anharmonicity, which a harmonic one leaves out, and a mode that the measurement doesn't see can lie higher.", "Measured: zone-centre LO phonon 718 cm⁻¹ (NaCl type).", "Measured: zone-centre LO phonon 725 cm⁻¹ (cubic)."], "ground_state": {"method": "r²SCAN", "program": "dft", "energy_above_hull_meV_per_atom": 0, "magnetic_order": "none"}, "notes_on_the_results": {"notes": ["The Born charges, as means over directions and each element's atoms, are 1.98 for Mg and −1.98 for O. A flat surface's strongest phonon polariton, at which the permittivity is −1, lies at 654 cm⁻¹.", "The remaining notes are on the crystal's structure and ground state.", "Learned potentials relaxed some other structures of this formula and put them higher, and DFT didn't calculate them, so one may still be lower."]}, "run_times": {"this_property": ["r²SCAN DFPT Γ-point phonons, permittivity and Born charges with their ground state (2 atoms, 8×8×8 k-mesh, 8×8×8 k-mesh for the field's response in a reduced basis): 12 s on 4 vCPUs (Intel Xeon)."]}}